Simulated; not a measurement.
{"formula": "Y6Ge2AsSe3", "space_group": "C2/m", "property": "electric field gradients and quadrupole couplings", "method": {"name": "r²SCAN+rVV10", "program": "dft", "known_error": "In our tests on 74 crystals, 83 quadrupole couplings of various elements lay typically 10% from the measured ones, and within 25% four times in five, though small ones can be far off."}, "notes": ["The gradients are for atoms at rest. Vzz is the tensor's principal value of largest size. A coupling is the size of eQVzz/h, for the isotope's tabulated quadrupole moment Q (Stone, IAEA, INDC(NDS)-0833, 2021). A site's number counts its element's sites in the structure's order."], "caution": "Some of these results are doubtful; see the notes after them.", "values": {"sites": {"Y1": {"Vzz_1e21_V_per_m2": 2.26, "asymmetry": 0.39}, "Y2": {"Vzz_1e21_V_per_m2": 0.94, "asymmetry": 0.02}, "Y3": {"Vzz_1e21_V_per_m2": -2.1, "asymmetry": 0.2}, "Ge": {"Vzz_1e21_V_per_m2": 0.8, "asymmetry": 0.22, "isotope": "73Ge", "quadrupole_coupling_size_MHz": 3.79, "highest_NQR_line_MHz": 0.628}, "As": {"Vzz_1e21_V_per_m2": 1.63, "asymmetry": 0.56, "Vzz_axis": "at 55° to its shortest bond (to Y)", "isotope": "75As", "quadrupole_coupling_size_MHz": 12.3, "highest_NQR_line_MHz": 6.45}, "Se1": {"Vzz_1e21_V_per_m2": -2.17, "asymmetry": 0.1}, "Se2": {"Vzz_1e21_V_per_m2": -2.19, "asymmetry": 0.08}}}, "structure": {"cell": {"a": 17.941, "b": 4.106, "c": 8.229, "beta": 103.36}, "sites": [["Y", "4i", 0.1648, 0, 0.0928], ["Y", "4i", 0.1698, 0, 0.5757], ["Y", "4i", 0.4954, 0, 0.7549], ["Ge", "4i", 0.3337, 0, 0.6678], ["As", "2a", 0, 0, 0], ["Se", "2c", 0, 0, 0.5], ["Se", "4i", 0.3348, 0, 0.1661]], "relaxed_in": "r²SCAN+rVV10", "starting_structure": "a calculated one from the Alexandria database"}, "ground_state": {"method": "r²SCAN+rVV10", "program": "dft", "energy_above_hull_meV_per_atom": 0, "magnetic_order": "none"}, "notes_on_the_results": {"notes": ["By Löwdin's projections, As's p orbital along the axis of Vzz holds 1.37 electrons, and the two across it 1.36 each on average. These counts move charge from anions to cations, so they compare only between sites with like neighbours, and to about 0.03 electron. In our tests an imbalance of under 0.2 electron followed the gradient poorly.", "At Y1, Y2, Y3, Ge, Se1 and Se2, a coarser mesh of k-points may change the gradient by up to a quarter, or by 0.04 × 10²¹ V/m² where it is small."]}, "run_times": {"this_property": ["r²SCAN+rVV10 single point with electric field gradients, 2 runs (12 atoms): 18 s (288 k-points) and 31 s (756 k-points) on 16 vCPUs (AMD EPYC).", "r²SCAN+rVV10 single point (12 atoms, 288 k-points): 24 s on 16 vCPUs (AMD EPYC).", "Together these used 19 vCPU-minutes."]}}